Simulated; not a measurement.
{"formula": "Zn2PN3", "space_group": "Cmc2_1", "property": "relaxed structure and ground state", "method": {"name": "vdW-DF-cx", "program": "VASP 6.6.1", "in_general": "The crystal is relaxed with density functional theory in VASP, a plane-wave PAW code, using vdW-DF-cx, a nonlocal van der Waals functional, with spin. DFT starts from a learned potential's guess (PET-MAD or PET-OMat) where that lies near the starting structure, and from the starting structure too where the guess goes far. A few collinear magnetic orders are tried wherever a moment survives, and the relaxation keeps the starting symmetry unless such an order lowers it. All this is at 0 K, for perfectly ordered crystals, without zero-point energy, spin–orbit coupling or a Hubbard U. VASP gives the energies, forces and stresses, and our own optimiser moves the atoms and the cell, with the stress corrected for the finite cutoff."}, "structure": {"cell": {"a": 9.316, "b": 5.445, "c": 4.95}, "sites": [["Zn", "8b", 0.1645, 0.1592, 0], ["P", "4a", 0, 0.3398, 0.4862], ["N", "4a", 0, 0.3794, 0.8332], ["N", "8b", 0.1455, 0.1951, 0.4022]], "relaxed_in": "vdW-DF-cx", "starting_structure": "a calculated one from the Materials Project", "before_relaxation": {"space_group": "Cmc2_1", "cell": {"a": 9.332, "b": 5.45, "c": 4.93}, "sites": [["Zn", "8b", 0.1648, 0.1592, 0], ["P", "4a", 0, 0.3404, 0.4871], ["N", "4a", 0, 0.3821, 0.8326], ["N", "8b", 0.1441, 0.1962, 0.4048]]}}, "values": {"volume_Å3_per_atom": 10.46, "density_g_per_cm3": 5.39, "formation_energy_eV_per_atom": -0.498, "band_gap_eV": 2.67, "least_direct_gap_eV": 3.35, "magnetic_order": "none"}, "notes_on_the_results": {"notes": ["Relaxed Zn₂PN₃: space group Cmc2_1, 12 atoms in the primitive cell, 10.46 Å³ per atom, 5.39 g/cm³", "Neighbours: Zn has 4 N (2 at 2.00, 1 at 2.01 and 1 at 2.11 Å) [ZnN₄ tetrahedron, angles 106 to 114°]. P has 4 N (2 at 1.62, 1 at 1.71 and 1 at 1.73 Å). N1 has 2 P at 1.71 and 1.73 Å (124° apart) and 2 Zn at 2.11 Å. N2 has 1 P at 1.62 Å and 3 Zn (2 at 2.00 and 1 at 2.01 Å). The shortest Zn–Zn distance is 3.02 Å.", "Formation energy: −0.498 eV per atom, from hcp Zn (space group P6_3/mmc), black P (space group Cmce; measured enthalpies usually start from red P or else from white P, which lies higher) and N₂ molecules.", "Magnetism: no moments survive from a start with parallel spins.", "Band gap (vdW-DF-cx): 2.67 eV, indirect, from a point near k = (0, 0.67, 0) to Γ. The least direct gap is 3.35 eV, at Γ. Here k is in the reciprocal axes of the conventional cell."]}, "run_times": {"this_calculation": ["VASP, vdW-DF-cx single point, 2 runs (12 atoms): 51 s (48 k-points, spin-polarised, light settings) and 65 s (144 k-points) on 16 vCPUs (AMD EPYC).", "The learned potential PET-OMat, finite-difference Hessian to precondition DFT's relaxation (12 atoms): 8 s on 4 vCPUs (AMD EPYC).", "VASP, vdW-DF-cx relaxation (12 atoms, 48 k-points, 3 steps): 86 s on 16 vCPUs (AMD EPYC).", "VASP, vdW-DF-cx single point with band energies (12 atoms, 72 k-points, bands at 129 k-points): 1.7 min on 16 vCPUs (AMD EPYC).", "Together these used 82 vCPU-minutes."]}}